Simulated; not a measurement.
{"fragment": "HCHO", "formula": "CH2O", "covered_by": "CH2CHCHCH2*, 2 in the cell, or 1.8 a nm²", "face": "Mo(110)", "about": "Part of a network of reactions for the thermal atomic layer deposition of Mo on itself. The slab was cut from the crystal at rev-vdW-DF2's lattice (a = 3.149 Å), and is 6.7 Å thick, with its lowest 50% of atoms held. In rev-vdW-DF2's tests of this slab with Cl, CO and an adatom, a finer k-mesh than the energies' moved an energy of adsorption by up to 0.03 eV (1.5%), a wider cell (where the site was the same) by 0.02 eV (0.8%), and more held layers by 0.02 eV (0.9%), where the percentages are of those energies' mean size. ", "method": "Plane-wave PAW DFT in our DFT code. rev-vdW-DF2 made the structures and vibrations, from starts that learned potentials proposed, and r²SCAN+rVV10, optB88-vdW and RPBE are single points on those structures. optB88-vdW is close kin to rev-vdW-DF2, so their agreement shows little. RPBE has no dispersion, so it binds large fragments too weakly, to the slab and to each other. A star marks what is adsorbed. Energies are electronic, with no zero-point energy unless they say so. PET-MAD ran with D3 dispersion. The slab is Mo64, with its lowest 32 atoms held, in a cell of 1.12 nm² by 22.5 Å, with a dipole correction. Its k-mesh is 2×2 shifted for structures and 3×3 for energies, which are extrapolated from a Gaussian smearing of 0.2 eV. Each energy had a search for lower electronic states. rev-vdW-DF2's also tested for a magnet, and the other methods have spin only where it found one. In a bond or a structure the slab's atoms are marked (s) and the layer's (l), and z is from the slab's highest atom under the layer alone. Atoms count as bonded within 1.22 times the sum of their covalent radii plus 0.1 Å, and hollows of different stacking aren't told apart. Wavenumbers are with the slab held still, so by the reduced mass the stretch of a bond to one of its atoms is too low, by up to about half where that atom is much the lighter. The layer is held still too, so the stretch of a heavy atom's bond to one of its light atoms can be several times too low. The layer's copies are spectators, and whatever the equation names is added to them. Every structure has that same count, which stay whole on the slab but are arranged anew, and its energy is taken against the layer alone, as its own search arranged it, which needn't be the lowest way. What is added can squeeze the spectators into the rest of a small cell, which can cost more than on a wide face at this coverage. Only a metal atom that is added, bare or in a complex, may bond to spectators, and not if one of its ligands is their like. Any other bond to one counts as another species, and so as another step. Whether such a layer would form, or last at a process's temperature, isn't tested here.", "the_layer_alone_in_rev-vdW-DF2": {"copies_by_their_bonds": {"C to 2 Mo (×4); H to 1 Mo": 1, "C to 1 Mo; C to 2 Mo (×2); C to 3 Mo; H to 1 Mo (×2)": 1}}, "known_errors": ["Against 9 binding energies of H, O and small molecules on Ru, Rh and Ir, derived from measurements, the mean absolute error was 0.33 eV (29% of the mean size) in rev-vdW-DF2, 0.49 (43%) in r²SCAN+rVV10, 0.33 (29%) in optB88-vdW and 0.29 (25%) in RPBE. In rev-vdW-DF2, all of them were too strong. RPBE's error is mostly that of NH₃ and two alkanes, which it binds too weakly or not at all. In rev-vdW-DF2, 7 differences between them of over 0.2 eV (0.61 on average) were 25% off, and 100% had the right sign. So rev-vdW-DF2 missed our pass mark (0.2 eV and 25%, with differences under 50% off and 85% right in sign). Trends between faces are barely tested. No measured case had a halogen, a precursor or a large ligand, or was on Mo or a compound.", "That check is of clean faces. Among spectators only two values were checked, water's binding among O on Ru and CO's barrier to burning among O on Rh (with 0.44 of a layer, against the measured 0.5), and the mean absolute error was 0.18 eV (20% of the mean size) in rev-vdW-DF2, 0.33 (37%) in r²SCAN+rVV10, 0.18 (21%) in optB88-vdW and 0.27 (30%) in RPBE. These are too few for a pass.", "A lower arrangement may exist. A fragment that is no step's reactant has seldom had such a start.", "Of 161 random states and tops on covered faces, a search twice as long from another seed found one lower by over 0.1 eV for 29 (18%), by 1.12 eV at most, and only a higher one for 25. It found one for 1 of the 2 that had none.", "In 14 random cases with no spin in the narrower cells, VASP's r²SCAN+rVV10 gave the saddles' heights over their two ends within 0.008 eV of this program's on average (1.0% of their mean size), and 0.04 eV at worst."], "search": "The learned potential PET-MAD relaxed 72 starts, and then 32 changes to the lowest. Some were set aside, as it broke up (2 starts). Another learned potential relaxed the lowest again. DFT relaxed 5 of the proposed structures.", "reaction": "HCHO(g) → HCHO*", "its_energy_eV": {"covered": {"rev-vdW-DF2": -2.43, "r²SCAN+rVV10": -2.72, "optB88-vdW": -2.42, "RPBE": -1.59, "range": "1.13 eV, 49% of their mean size (0.30 eV without RPBE)", "signs": "agree"}, "clean": {"rev-vdW-DF2": -2.39, "r²SCAN+rVV10": -2.68, "optB88-vdW": -2.33, "RPBE": -1.57}}, "rise_from_the_clean_face_eV": {"rev-vdW-DF2": -0.04, "r²SCAN+rVV10": -0.04, "optB88-vdW": -0.08, "RPBE": -0.02, "range": "0.06 eV, of values near zero (0.04 eV without RPBE)", "signs": "too near zero to tell"}, "in_rev-vdW-DF2": {"bonded": "C to 3 Mo; H to 1 Mo; O to 2 Mo", "bonded_on_the_clean_face": "C to 3 Mo; H to 1 Mo; O to 2 Mo", "bonds_to_the_slab_Å": {"C1–Mo(s)": [2.29, 2.47, 2.51], "H2–Mo(s)": [2.07], "O4–Mo(s)": [2.09, 2.26]}, "own_bonds_Å": {"C1–H2": 1.15, "C1–H3": 1.11, "C1–O4": 1.43}, "bader_charge_e": -1.01, "bader_charges_e": {"C1": 0.02, "H2": -0.03, "H3": 0.04, "O4": -1.05}, "work_function_eV": {"the_layer_alone": 3.87, "with_it": 3.79}, "wavenumbers_cm-1": "183 222 326 392 436 524 864 1073 1141 1355 2395 2917", "to_the_nearest_spectators_Å": ["O4–C(l) 3.09", "O4–C(l) 3.32"], "structure_Å": "C1 0.00 0.00 1.61; H2 -0.91 -0.65 1.91; H3 0.74 -0.18 2.42; O4 -0.42 1.37 1.59; Mo(s) -1.13 -0.97 -0.13; Mo(s) 1.58 -0.87 -0.08; Mo(s) 0.74 1.65 -0.13; Mo(s) -2.07 1.74 0.09; C(l) -3.49 1.65 1.86; C(l) 1.13 4.30 1.85"}, "run_times": ["a search for a fragment's layers with the learned potential PET-MAD (114 atoms): 840 s on 16 vCPUs (AMD EPYC).", "anneals by molecular dynamics, and relaxations with a learned potential, and not DFT (84 atoms): 120 s on one shared H100.", "relaxations with a learned potential, and not DFT, 2 runs (84 to 88 atoms): 2 s each on one shared H100.", "rev-vdW-DF2 relaxation of a slab in our DFT code, 10 runs (84 to 88 atoms): 63 to 249 s each on 16 vCPUs (AMD EPYC, Intel Xeon).", "rev-vdW-DF2 single point on a slab in our DFT code, with a search for lower electronic states, 4 runs (84 to 88 atoms): 33 to 581 s each on 16 vCPUs (AMD EPYC).", "a search for a fragment's poses with the learned potential PET-MAD (68 atoms): 79 s on 16 vCPUs (AMD EPYC).", "a search for a fragment's poses among spectators with the learned potential PET-MAD (88 atoms): 540 s on 16 vCPUs (Intel Xeon).", "r²SCAN+rVV10 single point on a slab in our DFT code, with a search for lower electronic states, 2 runs (84 to 88 atoms): 182 to 206 s each on 16 vCPUs (AMD EPYC).", "optB88-vdW single point on a slab in our DFT code, with a search for lower electronic states, 2 runs (84 to 88 atoms): 68 to 70 s each on 16 vCPUs (AMD EPYC, Intel Xeon).", "RPBE single point on a slab in our DFT code, with a search for lower electronic states, 2 runs (84 to 88 atoms): 57 to 75 s each on 16 vCPUs (AMD EPYC, Intel Xeon).", "rev-vdW-DF2 force constants of an adsorbate by finite differences in our DFT code (88 atoms): 328 s on 16 vCPUs (AMD EPYC)."]}